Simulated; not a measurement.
{"formula": "HoZn3", "space_group": "Pnma", "property": "surface energy and work function", "of": {"face": "(1 0 0)", "terminations": ["half a plane of Zn, with Zn at 0.30 Å and Zn at 0.80 Å beneath it as cut", "half a plane of Zn, with HoZn at 0.91 Å beneath it as cut"]}, "method": {"name": "r²SCAN on a slab", "program": "our DFT code", "known_error": "In our r²SCAN tests, work functions were 0.2 eV too low on average and up to 0.7 (37 faces of 16 crystals), and five elements' mean surface energies within 21% of measurement; compounds' are untested."}, "notes": ["The surface stress is rough: in our test on one face of a metal, it went from 0.8 to 1.9 N/m with the mesh and the thickness.", "The cut leaves half of one plane on each side, and a face that ends in a whole plane can have very different values.", "The cut breaks 26.9 Ho–Zn (2.95 to 3.39 Å) and 17.5 Zn–Zn (2.54 to 2.76 Å) bonds per nm², for the two new faces together.", "The slab's two sides differ, so its energy and stress are their means, and any pair of numbers is in the order of the terminations.", "The slab is bare and stoichiometric. A learned potential (PET-OMat) chose its cut and starting positions, from which r²SCAN relaxed it, with its middle held. A reconstruction may have been missed, and no other thickness was tried.", "The remaining notes are on the crystal's structure and ground state.", "Ho is calculated as trivalent, with its 4f electrons held in the core, so their moment and levels are left out. Its PAW file is pslibrary's, regenerated with an added f projector that was set by agreement with VASP."], "caution": "The crystal's structure or ground state is in some doubt; see the notes after the results.", "values": {"mean_surface_energy_J_per_m2": 1.4, "work_function_eV": [4.17, 3.59], "mean_tensile_surface_stress_averaged_over_directions_N_per_m": 0.5, "outer_atoms_move_out_from_slab_middle_A": [{"Zn": -0.2}, {"Zn": -0.19}]}, "structure": {"cell": {"a": 6.62, "b": 4.308, "c": 9.925}, "sites": [["Ho", "4c", 0.2198, 0.25, 0.1615], ["Zn", "4c", 0.0831, 0.25, 0.8534], ["Zn", "4c", 0.2795, 0.25, 0.4563], ["Zn", "4c", 0.4624, 0.25, 0.895]], "relaxed_in": "r²SCAN", "starting_structure": "a measured one from the Crystallography Open Database", "slab": {"atoms": 64, "thickness_A": 13.2, "surface_cell": {"a": 8.62, "b": 9.92, "gamma": 90.0}}}, "ground_state": {"method": "r²SCAN", "program": "our DFT code", "energy_above_hull_meV_per_atom": 0, "magnetic_order_without_4f_moments": "none"}, "notes_on_the_results": {"notes": ["Another cut of this face gives 1.37 J/m², as the mean of its two sides.", "Another cut of this face gives 1.46 J/m².", "The remaining notes are on the crystal's structure and ground state.", "Only estimates put some other structures of this formula higher, so one may still be lower. They rest partly on a stored DFT result in VASP's r²SCAN, shifted by a fit to the scale of our DFT code's r²SCAN, and partly on a structure that a learned potential relaxed, and DFT didn't."]}, "run_times": {"this_property": ["The learned potential PET-OMat, first guess at the structure, which DFT may not use (16 atoms): 10 s on 4 vCPUs (AMD EPYC).", "The learned potential PET-OMat, screening and relaxations of candidate slabs, 3 runs (at most 112 atoms): from 1.7 min (1 face) to 5.9 min (14 faces) on 16 vCPUs (AMD EPYC), summing to 9.3 min.", "Our DFT code, r²SCAN relaxation in a fixed cell, 6 runs (cell with vacuum): from 24 s (32 atoms, 36 k-points, 4 steps) to 2.1 min (64 atoms, 20 k-points, 5 steps) on 16 vCPUs (AMD EPYC), summing to 5.2 min.", "Our DFT code, r²SCAN single point, 10 runs: from 20 s (16 atoms, 819 k-points) to 2.7 min (64 atoms, 42 k-points, cell with vacuum) on 16 vCPUs (AMD EPYC), summing to 8.0 min.", "Together these used 6.0 vCPU-hours.", "These runs were for 6 cuts of its faces together."]}}